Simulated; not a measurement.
{"formula": "CaMgAu2Zn", "space_group": "I-4m2", "property": "relaxed structure and formation energy", "method": {"name": "r²SCAN", "program": "our DFT code", "known_error": "On alloys and other crystals with few anions or none in our tests, it missed measured formation enthalpies by 0.05 eV per atom and volumes by 1.5% on average. Its competing phases and elements may have used any of our builds. Put on one zero, their energies agreed within 0.13 meV per atom in nine of ten, but about one magnetic run in fifty ended in another state."}, "notes": ["A learned potential took the relaxation's first steps, and DFT finished it. No distortion of lower symmetry was looked for, except any that an order of spins or orbitals brings, so the crystal may be unstable against one.", "The values with spin–orbit coupling rest on a further run, with no atom moved. All the others leave it out. In our tests on six compounds, our DFT code and VASP differed by 0.01 eV per atom on average in the coupling's effect on the formation energy.", "The hull is built from a list of measured and predicted phases of these elements, in the same method. Most of those were relaxed by a learned potential and then loosely by DFT, which in a few left the potential's cell as it was.", "In our tests the cohesive energies of 22 transition metals missed by 0.4 eV per atom on average, and a compound carries its elements' errors in proportion.", "The states at the Fermi level are averaged over about 0.1 eV.", "Our list of phases has no other structure of this formula, so none was compared."], "values": {"formation_energy_eV_per_atom": -0.614, "energy_above_hull_meV_per_atom": 26, "cohesive_energy_eV_per_atom": 3.04, "band_gap_eV": 0.0, "states_at_fermi_level_per_eV_per_atom": 0.44, "unenhanced_sommerfeld_coefficient_mJ_per_K2_per_mol_of_atoms": 1.05, "density_g_per_cm3": 8.34, "volume_Å3_per_atom": 20.85, "magnetic_order": "none", "formation_energy_with_spin_orbit_eV_per_atom": -0.632, "band_gap_with_spin_orbit_eV": 0.0, "states_at_fermi_level_with_spin_orbit_per_eV_per_atom": 0.41, "dimensions_of_bonding": 3, "is_polar": false, "nearest_neighbours_Å": {"Au–Zn": 2.68, "Mg–Au": 2.68, "Ca–Au": 3.21}, "neighbours": {"Ca": "8 Au at 3.21 Å, 4 Mg at 3.72 Å and 4 Zn at 3.72 Å", "Mg": "4 Au at 2.68 Å, 4 Zn at 2.90 Å and 4 Ca at 3.72 Å", "Au": "2 Mg at 2.68 Å, 2 Zn at 2.68 Å, 1 Au at 2.75 Å and 4 Ca at 3.21 Å", "Zn": "4 Au at 2.68 Å, 4 Mg at 2.90 Å and 4 Ca at 3.72 Å"}, "lowest_mixture_of_other_formulas": [{"formula": "CaAuZn", "space_group": "Pnma", "share_of_atoms": 0.6, "formation_energy_eV_per_atom": -0.66, "structure_is_by_analogy": true}, {"formula": "MgAu", "space_group": "Pm-3m", "share_of_atoms": 0.4, "formation_energy_eV_per_atom": -0.61, "structure_is_from": "the Materials Project"}], "energy_above_that_mixture_meV_per_atom": 26}, "structure": {"cell": {"a": 4.097, "c": 12.425}, "sites": [["Ca", "2a", 0, 0, 0], ["Mg", "2c", 0, 0.5, 0.25], ["Au", "4e", 0, 0, 0.3893], ["Zn", "2d", 0, 0.5, 0.75]], "relaxed_in": "r²SCAN", "before_relaxation": {"source": "a calculated one from the Alexandria database", "space_group": "I-4m2", "cell": {"a": 4.096, "c": 12.779}, "sites": [["Ca", "2a", 0, 0, 0], ["Mg", "2c", 0, 0.5, 0.25], ["Au", "4e", 0, 0, 0.3906], ["Zn", "2d", 0, 0.5, 0.75]]}}, "notes_on_the_results": {"notes": ["The formation energy is relative to fcc Ca, hcp Mg, fcc Au and hcp Zn.", "No lower state came from starting with parallel spins."]}, "run_times": {"relaxation_and_ground_state": ["The learned potential PET-MAD, first guess at the structure, which DFT may not use (5 atoms): 14 s on 4 vCPUs (Intel Xeon).", "Our DFT code, r²SCAN single point, 5 runs (5 atoms): from 7 s (288 k-points, spin-polarised, light settings) to 23 s (864 k-points) on 4 vCPUs, summing to 67 s.", "Our DFT code, r²SCAN relaxation, 2 runs (5 atoms, 4 steps): 18 s (864 k-points) and 23 s (400 k-points) on 4 vCPUs.", "Our DFT code, r²SCAN single point with band energies (5 atoms, 400 k-points, bands at 184 k-points): 16 s on 4 vCPUs (AMD EPYC).", "Our DFT code, r²SCAN single point with density of states (5 atoms, 243 k-points, 1,944-point k-mesh for the density of states): 16 s on 4 vCPUs (AMD EPYC).", "Our DFT code, r²SCAN+SOC single point with density of states (5 atoms, 243 k-points, 1,944-point k-mesh for the density of states): 20 s on 16 vCPUs (AMD EPYC).", "Together these used 16 vCPU-minutes."]}}